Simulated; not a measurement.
{"formula": "C19H14Cl2N2O", "space_group": "P-1", "property": "band gap", "method": {"name": "HSE06, without phonons or spin–orbit coupling, but for the values that name the coupling", "program": "dft", "known_error": ""}, "notes": ["Coordinates of k are in the reciprocal axes of the conventional cell."], "values": {"band_gap_eV": 2.57, "gap_type": "indirect", "valence_top_at": "zone-boundary point k = (0, 0, 0.5)", "conduction_bottom_at": "zone-boundary point k = (0, 0.5, 0)", "least_direct_gap_eV": 2.6, "least_direct_gap_at": "zone-boundary point k = (0, 0.5, 0)", "band_gap_with_spin_orbit_eV": 2.57}, "structure": {"cell": {"a": 8.81, "b": 9.039, "c": 11.282, "alpha": 64.97, "beta": 72.8, "gamma": 74.31}, "sites": [["C", "2i", 0.011, 0.2888, 0.1787], ["C", "2i", 0.001, 0.7326, 0.1446], ["C", "2i", 0.0596, 0.2654, 0.9635], ["C", "2i", 0.0504, 0.6984, 0.9273], ["C", "2i", 0.1125, 0.219, 0.746], ["C", "2i", 0.1202, 0.3299, 0.6137], ["C", "2i", 0.1743, 0.2473, 0.1773], ["C", "2i", 0.2011, 0.0592, 0.7727], ["C", "2i", 0.1971, 0.8224, 0.2768], ["C", "2i", 0.2119, 0.2801, 0.5098], ["C", "2i", 0.2255, 0.2246, 0.9627], ["C", "2i", 0.2406, 0.6994, 0.2225], ["C", "2i", 0.2802, 0.2156, 0.0686], ["C", "2i", 0.2924, 0.0092, 0.6683], ["C", "2i", 0.2909, 0.8317, 0.3515], ["C", "2i", 0.297, 0.1193, 0.5367], ["C", "2i", 0.3868, 0.5869, 0.2407], ["C", "2i", 0.4318, 0.7172, 0.3733], ["C", "2i", 0.479, 0.5973, 0.3181], ["H", "2i", 0.0528, 0.4544, 0.5931], ["H", "2i", 0.0903, 0.9143, 0.2572], ["H", "2i", 0.1949, 0.9726, 0.8754], ["H", "2i", 0.2183, 0.2382, 0.2605], ["H", "2i", 0.2185, 0.3668, 0.4074], ["H", "2i", 0.2182, 0.66, 1.0129], ["H", "2i", 0.2541, 0.9279, 0.3924], ["H", "2i", 0.3109, 0.1996, 0.8793], ["H", "2i", 0.3585, 0.8839, 0.6906], ["H", "2i", 0.3688, 0.0809, 0.455], ["H", "2i", 0.3816, 0.4733, 0.1195], ["H", "2i", 0.4104, 0.4904, 0.6667], ["H", "2i", 0.5064, 0.7223, 0.4321], ["H", "2i", 0.4454, 0.5817, 0.825], ["O", "2i", 0.2079, 0.6556, 0.9237], ["N", "2i", 0.1562, 0.6892, 0.1395], ["N", "2i", 0.4348, 0.4619, 0.1914], ["Cl", "2i", 0.1208, 0.6788, 0.6837], ["Cl", "2i", 0.4838, 0.157, 0.0715]], "relaxed_in": "r²SCAN+rVV10", "starting_structure": "a measured one from the Crystallography Open Database"}, "ground_state": {"method": "r²SCAN+rVV10", "program": "dft", "energy_above_hull_meV_per_atom": 275, "band_gap_eV": 1.89, "magnetic_order": "none"}, "notes_on_the_results": {"notes": ["Spin–orbit coupling doesn't change the gap in r²SCAN on this structure, and so is taken not to change HSE06's.", "The remaining notes are on the crystal's structure and ground state.", "Its volume ends 7% smaller than in the measured structure from which it began. The calculation leaves out thermal and zero-point expansion."]}, "run_times": {"this_property": ["HSE06 single point with band energies (76 atoms, 12 k-points, bands at 6 k-points): 29 s on 32 vCPUs (AMD EPYC).", "r²SCAN single point, 2 runs (76 atoms): 4 s (12 k-points) and 13 s (60 k-points) on 16 vCPUs (AMD EPYC).", "r²SCAN single point with band energies, 3 runs (76 atoms, 12 k-points): from 17 s to 35 s (both of those: bands at 30 k-points) on 16 vCPUs, summing to 76 s.", "r²SCAN+SOC single point with band energies (76 atoms, 12 k-points, with a search for the band edges over many further k-points): 25 s on 16 vCPUs (AMD EPYC).", "Together these used 47 vCPU-minutes.", "Of these, the runs added for a study of the band edges with spin–orbit coupling (methods run: r²SCAN, r²SCAN+SOC) used 31 vCPU-minutes.", "A calculation may also rest on runs that weren't added for it."]}}